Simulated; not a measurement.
{"formula": "Sr4PdO6", "space_group": "R-3c", "property": "surface energy and band edges", "of": {"face": "(1 0 -1 1)", "terminations": ["O, with 2 Sr at 0.24 Å beneath it as cut", "Sr, with O at 0.32 Å beneath it as cut"]}, "method": {"name": "r²SCAN on a slab, with HSE06 for the band edges that are marked so", "program": "dft", "known_error": "In our tests on ten faces, ionisation energies were on average 0.4 eV off in HSE06 and 0.8 in r²SCAN, and up to 1.1 and 1.7 too low (MgO), and seven faces' affinities 0.3 and 0.4 eV off on average, and up to 0.9 and 1.2; the surface energy is untested."}, "notes": ["The band edges are the crystal's own, and leave out the face's states in the gap, which either side may hold.", "The cut breaks 25.4 Sr–O (2.46 to 2.74 Å) and 2.1 Pd–O (2.06 Å) bonds per nm², for the two new faces together.", "The slab's two sides differ, so its energy and stress are their means, and any pair of numbers is in the order of the terminations.", "The slab is bare and stoichiometric. A learned potential (PET-OMat) chose its cut and starting positions, from which r²SCAN relaxed it, with its middle held. A reconstruction may have been missed.", "The remaining notes are on the crystal's structure and ground state.", "In our tests on compounds of Rh, Ir, Pd, Pt or Au with oxygen or a halogen, the gap in r²SCAN was typically 30 to 50% narrower than HSE06's, which may itself be too wide."], "structure": {"cell": {"a": 9.724, "c": 11.901}, "sites": [["Sr", "6a", 0, 0, 0.25], ["Sr", "18e", 0.3696, 0, 0.25], ["Pd", "6b", 0, 0, 0], ["O", "36f", 0.0271, 0.1848, 0.4004]], "relaxed_in": "r²SCAN", "starting_structure": "a calculated one from the Materials Project", "slab": {"atoms": 66, "thickness_A": 20.6, "surface_cell": {"a": 6.87, "b": 6.87, "gamma": 90.0}}}, "values": {"mean_surface_energy_J_per_m2": 1.23, "ionisation_energy_eV": [3.37, 4.25], "electron_affinity_eV": [1.36, 2.24], "ionisation_energy_hse06_eV": [4.19, 5.1], "electron_affinity_hse06_eV": [0.87, 1.78], "filled_surface_states_above_valence_top_eV": 0.36, "empty_surface_states_below_conduction_bottom_eV": 0.78, "mean_tensile_surface_stress_averaged_over_directions_N_per_m": 0.7, "outer_atoms_move_out_from_slab_middle_A": [{"O": -0.05}, {"Sr": -0.29}]}, "ground_state": {"method": "r²SCAN", "program": "dft", "energy_above_hull_meV_per_atom": 0, "magnetic_order": "none"}, "run_times": {"this_property": ["The learned potential PET-OMat, first guess at the structure, which DFT may not use (22 atoms): 8 s on 4 vCPUs (Intel Xeon).", "The learned potential PET-OMat, screening and relaxations of candidate slabs, 3 runs (at most 128 atoms): from 72 s (1 face) to 5.3 min (12 faces) on 16 vCPUs (AMD EPYC), summing to 8.4 min.", "r²SCAN relaxation in a fixed cell, 6 runs (cell with vacuum): from 35 s (66 atoms, 6 k-points, 5 steps) to 2.4 min (66 atoms, 16 k-points, 6 steps) on 16 vCPUs (AMD EPYC), summing to 6.9 min.", "r²SCAN single point, 10 runs (cell with vacuum): from 23 s (66 atoms, 4 k-points) to 2.4 min (66 atoms, 25 k-points) on 16 vCPUs (AMD EPYC), summing to 8.9 min.", "r²SCAN single point, 4 runs (22 atoms): from 18 s (36 k-points) to 35 s (45 k-points) on 4 vCPUs (AMD EPYC), summing to 1.8 min.", "r²SCAN single point with band energies, 3 runs (cell with vacuum): from 2.0 min to 2.3 min (both of those: 110 atoms, 9 k-points, bands at 17 k-points) on 16 vCPUs (AMD EPYC), summing to 6.5 min.", "r²SCAN single point with band energies, 2 runs (22 atoms, bands at 1 k-point): 12 s (3×3×3 k-mesh) and 14 s (32 k-points) on 4 vCPUs (AMD EPYC).", "HSE06 single point (22 atoms, 32 k-points): 23 s on 16 vCPUs (AMD EPYC).", "HSE06 single point, 3 runs (cell with vacuum): from 14 min (44 atoms, 9 k-points) to 1.8 h (66 atoms, 4 k-points) on 16 vCPUs (AMD EPYC), summing to 2.4 h.", "Together these used 47 vCPU-hours.", "These runs were for 3 cuts of its faces together."]}}